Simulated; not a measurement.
{"title": "The residual resistivity of CuAl2 (θ phase) with vacancies on sites of Al, 11.9 for each 100 of all its sites, which is 18% of its Al sites", "composition, at.%": {"Cu": 37.8, "Al": 62.2}, "the perfect crystal": "CuAl2 (θ phase), I4/mcm (140)", "series": ["The residual resistivity of CuAl2 (θ phase) with vacancies on sites of Al", "The residual resistivity of CuAl2 (θ phase) with defects, about 12 for each 100 of all the crystal's sites", "The residual resistivity of aluminides with vacancies on sites of Al, about 12 for each 100 of all the crystal's sites"], "method": "The Kubo–Greenwood formula, summed by our own script on the levels and velocities of plane-wave PAW DFT in VASP 6.6.1, in r²SCAN, PBEsol and LDA, all on structures that PBEsol relaxed at 400 eV on 2×2×2 k-points. Each method has one self-consistent run on each cell, on 8 other inequivalent k-points, at 400 eV, with a Gaussian smearing of 0.1 eV and the PBE PAW datasets Al and Cu. The runs have no spin, and no moments were tried. A periodic cell conducts perfectly by itself, so each one's conductivity, as a mean over directions, was summed with an added scattering rate η of 0.1 to 0.5 eV (a Lorentzian's half width), and fitted to 1/(ρ + aη) + cη. The result is the cells' mean ρ, and the extrapolation is our own. The atoms are at rest, so it leaves out phonons, as well as grain boundaries, surfaces, spin–orbit coupling and localisation beyond the cell.", "structures found by": "Three supercells of different shapes each had 70 Cu and 140 Al sites. In each, 25 random Al atoms were taken out. Each cell was shaken and relaxed on the learned potential PET-MAD, and PBEsol then relaxed its atoms and its cell. The disorder is frozen in, and wasn't annealed. We didn't calculate whether the crystal would hold so much, or would hold it in this form, so a real film may instead have other defects, clusters or a second phase.", "our tests": "We compared about 680 of our results with about 3 defects for each 100 sites, in PBEsol, with the dilute limit by another method and program, which they needn't match exactly. In hosts with ample carriers, about 530 defects with no spin gave a median of 0.99 times that limit, with four fifths between 0.78 and 1.22 times, and all between 0.3 and 2.5. Another 70 weak scatterers, whose limit is under 5 µΩ·cm, gave 0.8 to 2.3 times, and 34 that were run with spin 0.2 to 1.9. In semimetals and other hosts with few carriers, 46 gave 0.1 to 3.3 times. That leaves out the cases that we call unresolved and ten whose guests lay in another place, and no larger amount was compared. The functionals share these errors, so their spread is no bound on them.", "lab check": "This method narrowly passed its lab check on crystals. r²SCAN (or PBEsol, for three with moments) was off by a factor of 1.32 on average, where our limit for passing is 1.35, against the measured residual resistivities of 21 crystals with 2 to 26% of vacancies or solutes. It gave 0.6 to 1.3 times the measured value, but 3.5 times for one nitride whose perfect crystal is unstable. It put in the right order all ten pairs that differ only in amount, and whose measured values differ by over 20%. None had interstitials or exchanged atoms, and none was of NiAl, TiN, Ru, Mo, Rh or Ir.", "doubts": ["Some of these results are doubtful; see the notes after them."], "results": {"r²SCAN": {"the residual resistivity, in µΩ·cm": 43.0, "the same from each cell alone, µΩ·cm": [54.6, 40.5, 33.8], "the same from η of 0.2 to 0.6 eV, µΩ·cm": 45.5, "states at the Fermi level, per eV and atom": 0.29, "the perfect crystal's states there": 0.29}, "PBEsol": {"the residual resistivity, in µΩ·cm": 38.6, "the same from each cell alone, µΩ·cm": [49.1, 36.0, 30.9], "the same from η of 0.2 to 0.6 eV, µΩ·cm": 40.9, "states at the Fermi level, per eV and atom": 0.31, "the perfect crystal's states there": 0.31}, "LDA": {"the residual resistivity, in µΩ·cm": 37.8, "the same from each cell alone, µΩ·cm": [48.1, 35.0, 30.2], "the same from η of 0.2 to 0.6 eV, µΩ·cm": 40.0, "states at the Fermi level, per eV and atom": 0.31, "the perfect crystal's states there": 0.31}}, "the methods' range, as % of their mean": 13, "the resistivity over the number of defects for each 100 of all the sites, µΩ·cm": {"r²SCAN": 3.6, "PBEsol": 3.2, "LDA": 3.2}, "each element's rough share of the states at the Fermi level within the atoms' spheres, in r²SCAN, %": {"Cu": 61, "Al": 39}, "the relaxed cells, in PBEsol": {"density, g/cm³": 4.64, "the perfect crystal's density, g/cm³": 4.49, "swelling over the perfect crystal with as many sites, % by volume (unsure by 0.5 points or more)": -11.2, "the largest principal strain of any cell against the perfect crystal, at equal volumes, % (unsure by up to 2 points)": 17.6, "rms move of the atoms from their sites, Å": 0.97, "shortest and typical distance from an atom of the first element to the nearest of the second, Å": {"Cu–Cu": [2.35, 2.44], "Cu–Al": [2.35, 2.47], "Al–Al": [2.54, 2.69]}}, "the first cell": {"vectors, Å": [[-13.242, -5.204, 5.185], [-6.193, 9.516, -5.204], [-3.411, -6.956, -12.176]], "atoms, Å": [["Al", -18.53, -2.39, -9.93], ["Al", -16.99, -4.64, -6.96], ["Al", -16.82, -4.59, -9.67], ["Al", -7.67, 2.39, -12.69], ["Al", -15.13, -0.25, -12.52], ["Al", -14.17, -3.5, -9.77], ["Al", -14.05, -3.11, -12.68], ["Al", -16.01, -0.57, -9.79], ["Al", -12.36, -0.43, -12.51], ["Al", -11.5, 0.1, -14.95], ["Al", -11.89, 2.35, -12.56], ["Al", -14.98, -8.57, -4.73], ["Al", -14.29, -6.13, -6.78], ["Al", -14.46, -5.96, -4.03], ["Al", -10.78, -5.64, -7.05], ["Al", -10.46, -4.14, -9.48], ["Al", -11.58, -2.57, -7.25], ["Al", -9.92, 0.51, -11.51], ["Al", -7.48, -3.11, -9.71], ["Al", -7.26, -1.14, -12.36], ["Al", -7.94, -0.43, -9.81], ["Al", -8.61, -3.98, -7.28], ["Al", -13.91, 1.02, -10.11], ["Al", -8.31, -6.73, -7.2], ["Al", -8.95, -5.73, -4.7], ["Al", -5.41, -1.29, -9.82], ["Al", -4.5, -4.13, -9.84], ["Al", -5.62, -3.23, -7.35], ["Al", -11.72, -6.29, -4.61], ["Al", -18.3, -2.11, -7.23], ["Al", -12.3, -8.76, -4.88], ["Al", -17.99, 0.84, -7.5], ["Al", -15.4, -0.38, -7.12], ["Al", -14.33, -3.2, -6.99], ["Al", -11.7, 2.39, -9.77], ["Al", -11.48, -1.02, -9.8], ["Al", -12.46, 0.66, -7.76], ["Al", -2.95, -4.67, -7.61], ["Al", -7.93, 2.14, -10.0], ["Al", -8.3, 5.1, -10.04], ["Al", -10.83, -5.71, -2.21], ["Al", -10.69, -3.62, -4.64], ["Al", -11.87, -2.2, -2.25], ["Al", -9.77, 0.7, -8.07], ["Al", -7.67, -3.0, -4.81], ["Al", -7.31, -1.17, -7.3], ["Al", -8.25, -0.05, -4.95], ["Al", -18.6, -2.18, -4.54], ["Al", -4.26, -0.38, -7.18], ["Al", -16.82, -4.44, -4.31], ["Al", -5.54, -1.41, -5.05], ["Al", -11.38, 3.18, -7.03], ["Al", -4.79, -4.42, -4.87], ["Al", -5.84, -2.85, -2.59], ["Al", -15.14, -4.0, -2.21], ["Al", -14.45, -7.81, -1.95], ["Al", -2.28, -0.7, -5.11], ["Al", -18.56, 2.09, -5.13], ["Al", -4.96, 2.71, -7.07], ["Al", -16.89, -0.1, -4.84], ["Al", -17.32, 0.06, -2.08], ["Al", -8.93, -3.71, -2.35], ["Al", -13.9, 1.24, -5.26], ["Al", -14.14, 2.78, -7.5], ["Al", -15.2, 4.05, -5.18], ["Al", -14.76, -0.25, -2.66], ["Al", -14.08, -3.14, 0.11], ["Al", -13.94, -2.49, -4.33], ["Al", -15.12, 0.06, 0.06], ["Al", -10.53, 0.62, -2.65], ["Al", -10.94, -0.03, -5.53], ["Al", -13.18, 2.2, -2.84], ["Al", -9.03, 5.18, -7.37], ["Al", -6.2, 3.03, -4.58], ["Al", -7.6, 2.74, -7.33], ["Al", -8.61, 4.22, -4.96], ["Al", -11.78, -1.7, 0.53], ["Al", -17.93, 2.78, -2.59], ["Al", -11.56, -4.26, -0.13], ["Al", -12.02, -3.84, 2.67], ["Al", -7.54, -2.6, -0.16], ["Al", -7.92, -0.38, -2.13], ["Al", -8.89, -0.8, 1.51], ["Al", -4.18, -0.37, -2.93], ["Al", -3.91, 1.46, -4.88], ["Al", -6.66, 2.16, -1.84], ["Al", -1.77, 1.2, -2.63], ["Al", -7.72, 7.08, -5.44], ["Al", -7.43, 7.32, -8.09], ["Al", -3.01, 0.2, -0.53], ["Al", -17.67, -0.95, -12.1], ["Al", -13.63, 2.41, -0.22], ["Al", -15.24, 4.18, -2.43], ["Al", -10.96, 2.94, -4.22], ["Al", -11.03, 5.64, -5.35], ["Al", -10.82, 5.7, -2.73], ["Al", -10.79, 0.82, 0.02], ["Al", -14.29, -6.37, -9.47], ["Al", -8.45, 4.33, -2.29], ["Al", -10.44, -6.0, -11.69], ["Al", -11.35, -3.1, -11.88], ["Al", -4.69, 4.37, -2.57], ["Al", -18.04, 1.44, 0.07], ["Al", -12.49, -7.82, -7.82], ["Al", -7.59, -2.95, 2.64], ["Al", -8.36, -3.96, -12.22], ["Al", -5.43, -6.8, -10.11], ["Al", -8.3, -6.2, -10.11], ["Al", -18.83, -6.66, -9.39], ["Al", -13.62, -1.71, 2.59], ["Al", -5.14, -2.88, -12.24], ["Al", -15.18, -8.72, -7.47], ["Al", -8.06, 0.26, -14.64], ["Al", -20.73, -2.8, -12.36], ["Al", -21.91, -1.74, -10.0], ["Cu", -19.1, -4.36, -8.41], ["Cu", -6.08, 0.95, -11.13], ["Cu", -16.08, -2.62, -11.14], ["Cu", -16.18, -2.55, -8.42], ["Cu", -13.72, 1.15, -14.09], ["Cu", -13.74, -1.4, -10.89], ["Cu", -16.41, -6.79, -5.73], ["Cu", -3.45, -2.28, -8.55], ["Cu", -12.71, -4.77, -8.24], ["Cu", -12.74, -4.45, -5.76], ["Cu", -9.38, -1.99, -11.06], ["Cu", -9.49, -1.95, -8.54], ["Cu", -10.22, -7.95, -5.96], ["Cu", -16.07, 1.72, -8.69], ["Cu", -6.65, -5.15, -8.55], ["Cu", -6.78, -5.23, -6.03], ["Cu", -19.89, -0.65, -8.47], ["Cu", -19.43, -0.28, -5.98], ["Cu", -16.31, -2.44, -5.8], ["Cu", -16.27, -2.07, -3.41], ["Cu", -13.63, -1.37, -8.51], ["Cu", -13.19, -0.98, -6.1], ["Cu", -9.78, 3.0, -11.35], ["Cu", -9.61, 3.25, -8.74], ["Cu", -12.72, -4.35, -3.25], ["Cu", -13.4, -5.61, -1.29], ["Cu", -9.46, -1.95, -6.08], ["Cu", -9.69, -1.6, -3.55], ["Cu", -6.09, 0.89, -8.6], ["Cu", -6.21, 0.8, -6.15], ["Cu", -6.82, -4.97, -3.57], ["Cu", -13.12, 4.79, -6.37], ["Cu", -3.52, -2.63, -6.17], ["Cu", -3.53, -2.55, -3.81], ["Cu", -19.3, 0.11, -3.59], ["Cu", -6.5, 4.89, -6.35], ["Cu", -16.15, 1.86, -6.15], ["Cu", -15.79, 1.94, -3.67], ["Cu", -15.98, -1.93, -1.02], ["Cu", -15.9, -1.85, 1.5], ["Cu", -12.58, -0.3, -3.75], ["Cu", -12.78, 0.18, -1.25], ["Cu", -9.47, 1.95, -5.9], ["Cu", -8.5, 2.07, -3.55], ["Cu", -13.35, -5.42, 1.25], ["Cu", -13.55, -5.61, 3.91], ["Cu", -9.74, -1.66, -0.9], ["Cu", -9.81, -3.24, 1.26], ["Cu", -6.2, 0.71, -3.71], ["Cu", -5.75, -0.83, -0.94], ["Cu", -3.64, -2.14, -1.42], ["Cu", -3.81, -1.73, 0.93], ["Cu", -16.01, 2.12, -1.2], ["Cu", -19.2, -4.64, -10.93], ["Cu", -12.91, 4.55, -3.92], ["Cu", -12.83, 4.48, -1.48], ["Cu", -12.92, 0.34, 1.28], ["Cu", -16.44, -6.69, -8.24], ["Cu", -9.01, 2.04, -1.11], ["Cu", -12.49, -5.09, -10.72], ["Cu", -6.56, 5.42, -3.85], ["Cu", -9.91, -1.21, -13.44], ["Cu", -13.35, -10.15, -8.43], ["Cu", -19.99, -0.79, -11.17], ["Cu", -6.23, -1.25, 1.44], ["Cu", -10.11, -7.8, -8.42], ["Cu", -4.24, 1.97, -2.29], ["Cu", -6.38, -4.83, -11.16], ["Cu", -9.61, 1.48, -16.23], ["Cu", -9.83, 1.72, -13.74]]}, "notes_on_the_results": {"doubts": ["In the relaxation up to 60% of a cell's atoms on sites moved by over 0.6 Å, so the lattice has partly rebuilt itself, and the name says only how it began.", "A cell changed its shape by 18%, which a film's surroundings might not allow."]}, "run_times": ["relaxations with the learned potential PET-MAD, and not DFT, 4 runs (185 to 210 atoms): 43 to 1,127 s each on 4 vCPUs (AMD EPYC).", "PBEsol relaxation, in VASP, 4 runs (185 to 210 atoms): 405 to 5,214 s each on 32 vCPUs (AMD EPYC, Intel Xeon).", "r²SCAN single point with optical matrix elements, in VASP, 6 runs (185 to 210 atoms): 1,344 to 4,752 s each on 32 vCPUs (AMD EPYC, Intel Xeon).", "PBEsol single point with optical matrix elements, in VASP, 6 runs (185 to 210 atoms): 824 to 1,662 s each on 32 vCPUs (AMD EPYC, Intel Xeon).", "LDA single point with optical matrix elements, in VASP, 6 runs (185 to 210 atoms): 918 to 1,854 s each on 32 vCPUs (AMD EPYC, Intel Xeon)."]}